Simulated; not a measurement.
{"formula": "RuIrPd2", "space_group": "R3m", "property": "Mössbauer parameters", "of": {"nucleus": "193Ir"}, "method": {"name": "r²SCAN", "program": "dft", "known_error": "These runs use's own PAW data, which differ from the ground state's."}, "notes": ["Spin–orbit coupling is left out, which can move the gradients at and beside Ir. In our tests it moved some heavy elements' by next to nothing, and Bi's in Bi₂Se₃ by over half."], "values": {"sites": {"Ir": {"isomer_shift_mm_per_s": 0.44, "quadrupole_splitting_mm_per_s": 1.03, "Vzz_1e21_V_per_m2": 6.65, "asymmetry": 0, "Vzz_axis": "along c"}}}, "structure": {"cell": {"a": 2.742, "c": 26.502}, "sites": [["Ru", "3a", 0, 0, 0], ["Ir", "3a", 0, 0, 0.2556], ["Pd", "3a", 0, 0, 0.4165], ["Pd", "3a", 0, 0, 0.8368]], "relaxed_in": "r²SCAN", "starting_structure": "a calculated one from the Alexandria database"}, "ground_state": {"method": "r²SCAN", "program": "dft", "energy_above_hull_meV_per_atom": 80, "magnetic_order": "none"}, "notes_on_the_results": {"notes": ["The parameters are for atoms at rest. Velocities are for the γ ray of 73 keV. The splitting has the sign of eQVzz, for the ground level's tabulated quadrupole moment Q of +751 mb (Stone, IAEA, INDC(NDS)-0833, 2021).", "By Löwdin's projections in the DFT code, Ir's d orbitals hold 7.81 electrons, and dxy + dx²−y² − (dxz + dyz)/2 − dz² is +0.05, with z along the axis of Vzz. These counts move charge from anions to cations, so they compare only between sites with like neighbours, and to about 0.03 electron. A positive imbalance makes Vzz more positive, but uneven p orbitals, which aren't counted, often outweigh it.", "The isomer shift is against Ir metal, from the density at the nucleus by a straight line that is fitted to the measured shifts of 7 sites. So few sites make the known error itself unsure, and five of them are complex ions, which we calculated in salts of our own choice."]}, "run_times": {"this_property": ["r²SCAN single point with electric field gradients (4 atoms, 21,296 k-points): 2.9 min on 4 vCPUs (Intel Xeon).", "r²SCAN single point with electric field gradients on a coarser k-mesh as a check (4 atoms, 8,192 k-points): 85 s on 4 vCPUs (Intel Xeon).", "r²SCAN single point (4 atoms, 3,456 k-points): 35 s on 4 vCPUs (AMD EPYC).", "Together these used 20 vCPU-minutes."]}}